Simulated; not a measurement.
{"formula": "YNb2Ge2", "space_group": "I4/mmm", "property": "relaxed structure and formation energy", "method": {"name": "r²SCAN", "program": "dft", "known_error": "On alloys and other crystals with few anions or none in our tests, it missed measured formation enthalpies by 0.05 eV per atom and volumes by 1.5% on average. Its competing phases and elements may have used any of our builds. Put on one zero, their energies agreed within 0.13 meV per atom in nine of ten, but about one magnetic run in fifty ended in another state."}, "notes": ["A learned potential took the relaxation's first steps, and DFT finished it. No distortion of lower symmetry was looked for, except any that an order of spins or orbitals brings, so the crystal may be unstable against one.", "The hull is built from a list of measured and predicted phases of these elements, in the same method. Most of those were relaxed by a learned potential and then loosely by DFT, which in a few left the potential's cell as it was.", "In our tests the cohesive energies of 22 transition metals missed by 0.4 eV per atom on average, and a compound carries its elements' errors in proportion.", "The states at the Fermi level are averaged over about 0.1 eV.", "The formation energy is relative to hcp Y (ferromagnetic in r²SCAN, unlike the real metal; the moments lower that metal by about 40 meV per Y atom), bcc Nb and diamond Ge.", "Our list of phases has no other structure of this formula, so none was compared."], "values": {"formation_energy_eV_per_atom": -0.687, "energy_above_hull_meV_per_atom": 57, "cohesive_energy_eV_per_atom": 5.64, "band_gap_eV": 0.0, "states_at_fermi_level_per_eV_per_atom": 0.31, "unenhanced_sommerfeld_coefficient_mJ_per_K2_per_mol_of_atoms": 0.73, "density_g_per_cm3": 7.13, "volume_Å3_per_atom": 19.55, "magnetic_order": "none", "dimensions_of_bonding": 3, "is_polar": false, "nearest_neighbours_Å": {"Ge–Ge": 2.47, "Nb–Ge": 2.68, "Y–Ge": 3.11}, "neighbours": {"Y": "8 Ge at 3.11 Å and 8 Nb at 3.61 Å", "Nb": "4 Ge at 2.68 Å, 4 Nb at 2.86 Å and 4 Y at 3.61 Å", "Ge": "1 Ge at 2.47 Å, 4 Nb at 2.68 Å and 4 Y at 3.11 Å"}, "lowest_mixture_of_other_formulas": [{"formula": "Y2Nb3Ge4", "space_group": "Pnma", "share_of_atoms": 0.6, "formation_energy_eV_per_atom": -0.819, "structure_is_from": "the Materials Project"}, {"formula": "Nb2Ge", "space_group": "Pnma", "share_of_atoms": 0.2, "formation_energy_eV_per_atom": -0.511, "structure_is_from": "Alexandria"}, {"formula": "YNbGe", "space_group": "P4/nmm", "share_of_atoms": 0.2, "formation_energy_eV_per_atom": -0.755, "structure_is_from": "OQMD"}], "energy_above_that_mixture_meV_per_atom": 57}, "structure": {"cell": {"a": 4.039, "c": 11.989}, "sites": [["Y", "2a", 0, 0, 0], ["Nb", "4d", 0, 0.5, 0.25], ["Ge", "4e", 0, 0, 0.3971]], "relaxed_in": "r²SCAN", "before_relaxation": {"source": "a calculated one from the Open Quantum Materials Database", "space_group": "I4/mmm", "cell": {"a": 4.055, "c": 12.024}, "sites": [["Y", "2a", 0, 0, 0], ["Nb", "4d", 0, 0.5, 0.25], ["Ge", "4e", 0, 0, 0.3967]]}}, "notes_on_the_results": {"notes": ["No lower state came from starting with parallel spins."]}, "run_times": {"relaxation_and_ground_state": ["The learned potential PET-MAD, first guess at the structure, which DFT may not use (5 atoms): 13 s on 4 vCPUs (AMD EPYC).", "r²SCAN single point, 5 runs (5 atoms): from 3 s (288 k-points, light settings) to 10 s (864 k-points) on 4 vCPUs (AMD EPYC), summing to 38 s.", "r²SCAN relaxation (5 atoms, 400 k-points, 5 steps): 11 s on 4 vCPUs (AMD EPYC).", "r²SCAN single point with band energies (5 atoms, 512 k-points, bands at 187 k-points): 14 s on 4 vCPUs (AMD EPYC).", "Together these used 5.1 vCPU-minutes."]}}